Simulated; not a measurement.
{"formula": "YCo3Ga2", "space_group": "P6/mmm", "property": "plasma frequency and Fermi velocity", "method": {"name": "r²SCAN", "program": "The DFT code and BoltzTraP2 26.3.1", "known_error": "In our tests on 28 metals, its plasma frequencies missed the measured ones by 13% in the median and were mostly too high, most of all in the magnets Fe and FeSn, at 1.7 and 2.6 times the measured."}, "notes": ["BoltzTraP2 interpolated the bands from 1547 irreducible k-points. The sums over the Fermi surface are at 300 K, without spin–orbit coupling. The plasma frequency is Drude's, unscreened. All electrons are taken to have one mean free path λ, which isn't calculated. Correlations that make electrons heavier are left out.", "These are the figures of the magnetic order that is given, and can change much with that order.", "The remaining notes are on the crystal's structure and ground state.", "A real form can lie above another if it is made at high pressure or temperature. DFT can also misrank two forms, as r²SCAN puts rutile above anatase, and hcp Co above bcc.", "r²SCAN puts the magnetic metals Cr, Fe and Co too low in energy beside many of their compounds, so one that has been made can seem unstable, most of all where that element is among its competing phases.", "r²SCAN can give a metal moments that are too large, or that the real one lacks, and can choose the wrong order."], "values": {"plasma_frequency_eV": 1.78, "rms_fermi_velocity_1e5_m_per_s": 1.83, "resistivity_times_mean_free_path_1e-16_ohm_m2": 31.0, "lowest_plasma_frequency_eV": 1.65, "highest_plasma_frequency_eV": 2.01, "resistivity_times_mean_free_path_along_best_axis_1e-16_ohm_m2": 25.8, "resistivity_times_mean_free_path_along_worst_axis_1e-16_ohm_m2": 34.5}, "structure": {"cell": {"a": 8.781, "c": 3.992}, "sites": [["Y", "1a", 0, 0, 0], ["Y", "2d", "1/3", "2/3", 0.5], ["Co", "3f", 0.5, 0, 0], ["Co", "6l", 0.1856, 0.3712, 0], ["Ga", "6k", 0.3073, 0, 0.5]], "relaxed_in": "r²SCAN", "starting_structure": "a measured one from the Crystallography Open Database"}, "ground_state": {"method": "r²SCAN", "program": "dft", "energy_above_hull_meV_per_atom": 76, "magnetic_order": "antiferromagnetic"}, "notes_on_the_results": {"notes": ["The plasma frequency is 1.65 eV in the ab plane and 2.01 along c, with a root mean square of 1.78. On their own k-mesh, these sums have 0.53 states per eV and atom at the Fermi level.", "The resistivity times λ is 34.5 × 10⁻¹⁶ Ω m² in the ab plane and 25.8 along c, with a harmonic mean of 31.0.", "The remaining notes are on the crystal's structure and ground state.", "Another structure of this formula, one built by analogy with a form of TbCo₃Ga₂, in space group P-62m, lies 21 meV per atom below the crystal."]}, "run_times": {"this_property": ["r²SCAN single point with band energies, 26 runs (36 atoms, 252 k-points, spin-polarised): from 73 s (bands at 24 k-points) to 4.7 min (bands at 193 k-points) on 16 vCPUs (AMD EPYC), summing to 92 min.", "BoltzTraP2, band interpolation and Boltzmann transport, 6 runs (36 atoms): from 4 s (34 bands, 112 irreducible k-points) to 38 s (36 bands, 1,547 irreducible k-points) on 4 vCPUs, summing to 77 s.", "Together these used 25 vCPU-hours."]}}